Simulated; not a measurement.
{"formula": "Sc3PN", "space_group": "Cmcm", "property": "a calculation that gave no result", "of": {"calculation": "magnetocrystalline anisotropy", "settings": {"functional": "r2SCAN", "self-consistent": false}}, "method": {"name": "magnetocrystalline anisotropy, for the crystal as relaxed in r²SCAN", "program": "dft"}, "caution": "The crystal's structure or ground state is in some doubt; see the notes after the results.", "structure": {"cell": {"a": 3.464, "b": 10.921, "c": 8.338}, "sites": [["Sc", "4c", 0, 0.0616, 0.25], ["Sc", "8f", 0, 0.3715, 0.0528], ["P", "4c", 0, 0.7466, 0.25], ["N", "4a", 0, 0, 0]], "relaxed_in": "r²SCAN", "starting_structure": "a calculated one, made by putting other elements into a structure from the Materials Project or the Crystallography Open Database and relaxing it with the learned potential PET-OMat"}, "ground_state": {"method": "r²SCAN", "program": "dft", "energy_above_hull_meV_per_atom": 49, "magnetic_order": "ferromagnetic", "kind_of_order_is_decided_in_this_method": false}, "notes_on_the_results": {"notes": ["The anisotropy is not settled, since the spins' response to spin–orbit coupling could not be solved.", "The remaining notes are on the crystal's structure and ground state.", "The magnetic order is undecided, since the lowest states are too close to rank with confidence. DFT often gives a metal weak moments that the real one lacks, so this one's may not be real."]}, "run_times": {"this_calculation": ["r²SCAN single point with force-theorem magnetic anisotropy, stopped by an error (10 atoms, 324 k-points, spin-polarised): 37 s on 16 vCPUs (AMD EPYC)."]}}